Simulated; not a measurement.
{"formula": "TlCaO2Cl", "space_group": "P2_1/m", "property": "relaxed structure and formation energy", "method": {"name": "r²SCAN", "program": "our DFT code", "known_error": "On oxides and halides in our tests, it missed measured formation enthalpies by 0.07 eV per atom and volumes by 1% on average. Its competing phases and elements may have used any of our builds. Put on one zero, their energies agreed within 0.13 meV per atom in nine of ten, but about one magnetic run in fifty ended in another state."}, "notes": ["A learned potential took the relaxation's first steps, and DFT finished it. No distortion of lower symmetry was looked for, except any that an order of spins or orbitals brings, so the crystal may be unstable against one.", "The values with spin–orbit coupling rest on a further run, with no atom moved. All the others leave it out. In our tests on six compounds, our DFT code and VASP differed by 0.01 eV per atom on average in the coupling's effect on the formation energy.", "The hull is built from a list of measured and predicted phases of these elements, in the same method. Most of those were relaxed by a learned potential and then loosely by DFT, which in a few left the potential's cell as it was.", "Without spin–orbit coupling, which lowers free atoms of Tl, Pb, Bi and Po, the cohesive energy is too high.", "A label such as O1 counts that element's sites, in the structure's order.", "The formation energy is relative to hcp Tl, fcc Ca, Cl₂ molecules and O₂ molecules.", "Our list of phases has no other structure of this formula, so none was compared.", "The gap in r²SCAN is typically 20 to 30% too narrow, by our tests."], "structure": {"cell": {"a": 6.392, "b": 4.107, "c": 8.106, "beta": 93.32}, "sites": [["Tl", "2e", 0.0746, 0.25, 0.1482], ["Ca", "2e", 0.2062, 0.25, 0.6074], ["Cl", "2e", 0.4704, 0.25, 0.3103], ["O", "2e", 0.1031, 0.25, 0.8947], ["O", "2e", 0.9718, 0.25, 0.3813]], "relaxed_in": "r²SCAN", "before_relaxation": {"source": "a calculated one from the Alexandria database", "space_group": "P2_1/m", "cell": {"a": 6.47, "b": 4.165, "c": 8.223, "beta": 94.81}, "sites": [["Tl", "2e", 0.0747, 0.25, 0.1499], ["Ca", "2e", 0.2034, 0.25, 0.6091], ["Cl", "2e", 0.4669, 0.25, 0.3117], ["O", "2e", 0.096, 0.25, 0.8937], ["O", "2e", 0.9681, 0.25, 0.3816]]}}, "values": {"formation_energy_eV_per_atom": -1.817, "energy_above_hull_meV_per_atom": 55, "cohesive_energy_eV_per_atom": 4.05, "band_gap_eV": 2.27, "gap_is_direct": false, "least_direct_gap_eV": 2.62, "density_g_per_cm3": 4.88, "volume_Å3_per_atom": 21.24, "magnetic_order": "none", "formation_energy_with_spin_orbit_eV_per_atom": -1.803, "band_gap_with_spin_orbit_eV": 2.27, "least_direct_gap_with_spin_orbit_eV": 2.63, "dimensions_of_bonding": 3, "is_polar": false, "nearest_neighbours_Å": {"Tl–O": 2.04, "Ca–O": 2.3, "Tl–Cl": 2.78}, "neighbours": {"Tl": "4 O (1 at 2.04, 1 at 2.07 and 2 at 2.36 Å, the nearest two 166° apart) and 1 Cl at 2.78 Å", "Ca": "4 O (1 at 2.30, 2 at 2.35 and 1 at 2.46 Å) and 3 Cl (2 at 2.96 and 1 at 3.02 Å)", "Cl": "1 Tl at 2.78 Å and 3 Ca (2 at 2.96 and 1 at 3.02 Å)", "O1": "3 Tl (1 at 2.07 and 2 at 2.36 Å) and 1 Ca at 2.46 Å", "O2": "1 Tl at 2.04 Å and 3 Ca (1 at 2.30 and 2 at 2.35 Å)"}, "shortest_distances_of_other_pairs_Å": {"Tl–Tl": 3.26, "Tl–Ca": 3.43, "Ca–Ca": 3.7}, "lowest_mixture_of_other_formulas": [{"formula": "Tl2CaO4", "space_group": "Cmcm", "share_of_atoms": 0.467, "formation_energy_eV_per_atom": -1.493, "structure_is_from": "the Materials Project"}, {"formula": "Ca4OCl6", "space_group": "P6_3mc", "share_of_atoms": 0.367, "formation_energy_eV_per_atom": -2.849, "structure_is_from": "the Materials Project"}, {"formula": "Tl2O3", "space_group": "Ia-3", "share_of_atoms": 0.167, "formation_energy_eV_per_atom": -0.783, "structure_is_from": "the Materials Project"}], "energy_above_that_mixture_meV_per_atom": 55}, "notes_on_the_results": {"notes": ["Through its 1 Cl and 4 O, Tl shares edges with 2 Tl and 3 Ca, and corners with 2 Tl (Tl–O–Tl 121°) and 3 Ca. Through its 3 Cl and 4 O, Ca shares edges with 3 Tl and 6 Ca, and corners with 3 Tl.", "No moments survive from a start with parallel spins.", "The band gap is indirect, from a point near k = (0, 0.44, 0) to Γ. The least direct gap lies at a point near k = (0.07, 0, 0). Here k is in the reciprocal axes of the conventional cell."]}, "run_times": {"relaxation_and_ground_state": ["The learned potential PET-MAD, first guess at the structure, which DFT may not use (10 atoms): 11 s on 4 vCPUs (AMD EPYC).", "Our DFT code, r²SCAN single point, 3 runs (10 atoms): from 8 s (32 k-points) to 25 s (192 k-points) on 4 vCPUs (Intel Xeon), summing to 55 s.", "Our DFT code, r²SCAN relaxation (10 atoms, 48 k-points, 7 steps): 28 s on 4 vCPUs (Intel Xeon).", "Our DFT code, r²SCAN single point with band energies (10 atoms, 48 k-points, bands at 96 k-points): 12 s on 16 vCPUs (Intel Xeon).", "Our DFT code, r²SCAN single point with band energies, 2 runs (10 atoms, 48 k-points): 12 s (bands at 19 k-points) and 14 s (bands at 10 k-points) on 4 vCPUs (Intel Xeon).", "Our DFT code, r²SCAN+SOC single point with band energies (10 atoms, 32 k-points, bands at 16 k-points): 10 s on 16 vCPUs (Intel Xeon).", "Together these used 14 vCPU-minutes."]}}